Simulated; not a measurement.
{"material": "amorphous SiO₂/largely crystalline HfO₂ with an oxide layer of 75% Ca and 25% Ti", "family": "dipole layers between amorphous silica and largely crystalline hafnia", "design": {"dopant": "Ti", "codopant": "Ca", "share": 75}, "added_cations_1e14_per_cm2": {"Ca": 5.44, "Ti": 1.81}, "method": "Learned potentials made this structure. NEP89 quenched the two films, and PET-MAD relaxed them, and then, with every mass set to 25 u, melted the middle of the stack at 5000 K, held it at 3200 K for 4.5 ps, cooled it to 1400 K in 9 ps and then to 100 K, and relaxed it. r²SCAN at 500 eV (PAW, Γ point, dipole correction) then relaxed it for up to 12 steps, towards 0.12 eV/Å. Atoms tagged 0 stayed where the potentials put them, and those tagged 2 moved as one body. The undoped stacks' and crystalline oxides' values were calculated beforehand in the DFT code, with the same PAW files. A threshold shift is the vacuum step of a blank, which is the same stack with a layer of HfO₂, less this stack's.", "check_against_measurements": "This method missed its check: for six elements, differences between mean shifts were 0.32 V off, where 0.25 was allowed and predicting no change gives 0.44. That supports a large change's direction, and not its size. The other quantities are unchecked. No measured shift was compared for Ca. Measured with Ti alone, in other stacks: about +0.25 V for 1 nm of its oxide (Maeng et al., Applied Physics Letters 96, 082905, 2010).", "limits": "There is no silicon channel, gate metal or fixed charge, and the layer was put at the interface by hand. The potentials have no explicit long-range electrostatics. PET-MAD's energies favour large dipoles more than r²SCAN's do, so it probably exaggerates differences between layers. The slab's free faces can set its gap. The melt's height is fixed by an assumed volume for each oxide, which the added thickness mostly repeats.", "note": "This is one small glass. Its step scatters from glass to glass by 0.6 to 1.2 V, depending on the layer, so only the mean of many is a prediction. A state's shares are as the DFT code divides it among the atoms, and another division would give other shares.", "zero_of_the_shifts": "The blank only adds HfO₂ to HfO₂, which should shift nothing, yet its vacuum step lies 0.26 ± 0.05 V from that of the stack with no layer, for an unknown cause. So the zero of these shifts is unsure by about that much, and those from the blank were mostly more negative than the measured ones.", "threshold_shift_of_all_cells_V": {"mean": -0.563, "standard_error": 0.072, "cells": 128, "mean_from_the_stack_with_no_layer": -0.298}, "r2SCAN": {"vacuum_step_hafnia_less_silica_eV": -1.521, "slab_gap_eV": 3.433, "highest_filled_state_shares": {"O": 0.93, "Si": 0.04, "Hf": 0.0, "Ti": 0.0, "Ca": 0.02}, "lowest_empty_state_shares": {"O": 0.2, "Si": 0.02, "Hf": 0.0, "Ti": 0.78, "Ca": 0.01}, "threshold_shift_V": -0.32, "largest_force_left_eV_per_angstrom": 0.118, "dopants": {"Ca": {"effective_coordination_number": 4.71, "oxygen_bond_angstrom": 2.353, "share_of_its_oxygens_on_Si": 0.62, "share_of_its_oxygens_on_Hf": 0.38}, "Ti": {"effective_coordination_number": 4.3, "oxygen_bond_angstrom": 1.885, "share_of_its_oxygens_on_Si": 0.56, "share_of_its_oxygens_on_Hf": 0.22}}, "Si_O_Si_bridges": 41, "oxygens_on_one_Si": 14, "O_O_bonds": 0}, "structure_from_the_learned_potentials": {"cell_angstrom": [10.5, 10.5, 29.0], "elements": "O Si O Si O O Si Si O Si O Si O O O O Si O O O O Si Si O O O Si O O O O O Si O O O O Si O O O O Si O O Si Si Si O O O Si O O Si O O O O O O Si Si O O O O O Si Si Si Si O Hf O O Hf O O O Hf Hf O O O Hf O Hf O Hf O O Hf O O O O Hf O O O O O Hf Hf O O Hf Hf O O Hf Hf O Hf O O Hf O O O O O O O O Hf O Hf O Hf O O O O O O Hf O O O Hf Hf Hf Ti O O O O O Ca Ca O Ca O O Ca Ca Ti O O Ca", "tags": "001110000111110001010111100110010101011101101011111100110110000000000011112222222112121111212222121111112121222222222121111222211122121211112111111111111111111111", "positions_angstrom": [[10.264, 2.8, 5.535], [2.263, 7.018, 7.08], [3.76, 2.647, 11.248], [8.857, 0.707, 11.346], [3.651, 8.574, 10.519], [3.798, 2.827, 8.324], [10.419, 5.594, 7.575], [8.931, 3.667, 6.044], [3.517, 6.931, 6.076], [4.451, 9.313, 14.762], [5.744, 2.007, 9.715], [4.116, 2.147, 9.754], [7.913, 4.412, 11.653], [5.534, 10.142, 10.95], [2.628, 7.058, 8.66], [5.298, 7.05, 7.9], [6.586, 6.3, 8.493], [10.399, 0.325, 10.929], [7.691, 7.498, 8.558], [8.915, 6.998, 10.892], [1.378, 5.684, 6.896], [10.446, 9.24, 14.693], [3.858, 10.107, 10.922], [9.242, 2.691, 10.112], [3.468, 0.652, 9.741], [4.754, 1.205, 6.383], [3.985, 2.627, 6.72], [7.837, 0.565, 10.054], [1.822, 2.035, 13.974], [5.816, 10.239, 8.354], [1.142, 0.468, 6.165], [5.944, 9.743, 14.174], [9.658, 3.0, 8.605], [3.031, 0.092, 12.204], [2.437, 2.69, 6.172], [4.05, 3.394, 13.852], [10.167, 6.987, 8.352], [6.591, 5.29, 11.522], [5.893, 1.744, 12.87], [3.577, 0.233, 14.625], [7.506, 3.908, 5.258], [1.072, 8.36, 10.584], [6.285, 0.491, 9.72], [3.308, 9.922, 7.475], [10.469, 4.224, 12.112], [5.055, 7.336, 6.313], [0.265, 9.612, 9.916], [9.062, 7.533, 9.403], [6.337, 5.749, 9.974], [8.811, 2.013, 12.359], [9.308, 9.115, 9.477], [4.804, 2.908, 12.522], [1.452, 8.335, 6.572], [1.031, 9.946, 8.572], [2.465, 7.495, 10.24], [5.39, 4.298, 11.927], [5.306, 8.948, 6.09], [2.472, 6.36, 11.346], [6.292, 6.527, 12.492], [5.923, 6.235, 5.448], [10.247, 4.506, 8.757], [1.723, 9.815, 7.15], [6.281, 4.722, 6.019], [6.855, 5.044, 7.508], [4.933, 3.802, 6.091], [8.547, 2.899, 7.427], [9.44, 5.187, 6.354], [0.447, 2.175, 8.02], [0.943, 2.064, 6.451], [4.836, 10.209, 7.048], [2.311, 0.544, 13.619], [9.212, 3.46, 11.615], [2.356, 5.089, 18.071], [0.631, 9.226, 18.22], [0.634, 6.369, 23.679], [0.628, 8.81, 23.74], [9.383, 2.423, 23.318], [2.379, 6.418, 21.72], [4.129, 6.368, 23.677], [2.38, 1.17, 21.736], [2.379, 7.664, 23.309], [4.251, 4.097, 18.194], [2.296, 5.249, 14.629], [9.38, 9.143, 21.927], [5.989, 8.116, 18.161], [5.882, 2.422, 23.318], [4.181, 0.021, 20.065], [5.871, 1.444, 19.593], [0.072, 7.714, 14.181], [2.364, 6.569, 19.55], [5.877, 6.422, 21.72], [5.952, 0.154, 18.095], [0.633, 5.005, 22.202], [2.38, 3.888, 21.921], [7.631, 8.811, 23.742], [0.631, 3.567, 23.737], [7.667, 0.053, 20.07], [9.38, 7.666, 23.311], [7.63, 2.57, 19.909], [4.093, 7.745, 19.794], [9.31, 8.121, 18.084], [9.185, 2.808, 17.933], [3.961, 2.509, 19.432], [9.42, 6.693, 19.599], [4.13, 10.257, 22.218], [0.677, 7.788, 19.739], [9.383, 6.418, 21.723], [0.463, 4.077, 18.069], [7.632, 10.258, 22.221], [5.882, 3.893, 21.923], [7.632, 1.125, 23.695], [2.381, 2.42, 23.318], [0.63, 10.257, 22.219], [9.384, 3.888, 21.919], [7.634, 5.005, 22.2], [0.634, 1.123, 23.695], [4.129, 8.809, 23.739], [9.398, 1.433, 19.562], [4.132, 1.123, 23.694], [5.925, 5.328, 18.064], [4.149, 5.239, 20.019], [4.478, 9.306, 16.368], [0.577, 0.038, 20.047], [5.882, 9.147, 21.931], [7.634, 3.568, 23.733], [5.881, 1.174, 21.736], [5.88, 7.665, 23.309], [3.657, 3.211, 16.487], [7.649, 9.234, 18.52], [7.665, 7.809, 19.976], [4.13, 5.004, 22.202], [2.38, 9.143, 21.928], [7.627, 5.28, 20.072], [9.382, 1.169, 21.737], [2.406, 7.912, 17.902], [7.629, 6.37, 23.673], [0.874, 3.356, 16.273], [2.371, 1.236, 19.669], [0.589, 5.262, 20.008], [5.996, 2.825, 17.969], [4.13, 3.566, 23.734], [7.612, 4.037, 18.49], [4.143, 9.191, 18.315], [5.879, 6.693, 19.621], [2.436, 3.52, 15.031], [7.329, 1.579, 15.244], [9.103, 10.126, 14.837], [2.406, 0.004, 18.134], [9.368, 0.146, 18.026], [3.77, 7.986, 14.194], [1.99, 7.302, 15.572], [0.251, 6.401, 12.265], [0.667, 9.215, 16.206], [9.582, 1.514, 15.97], [1.048, 10.075, 13.785], [0.801, 2.508, 19.328], [3.958, 5.946, 13.051], [5.189, 1.47, 16.134], [7.159, 0.609, 13.782], [8.163, 10.157, 12.38], [9.306, 5.326, 18.041], [7.102, 8.351, 11.709]]}, "structure_after_r2SCAN": {"cell_angstrom": [10.5, 10.5, 29.0], "elements": "O Si O Si O O Si Si O Si O Si O O O O Si O O O O Si Si O O O Si O O O O O Si O O O O Si O O O O Si O O Si Si Si O O O Si O O Si O O O O O O Si Si O O O O O Si Si Si Si O Hf O O Hf O O O Hf Hf O O O Hf O Hf O Hf O O Hf O O O O Hf O O O O O Hf Hf O O Hf Hf O O Hf Hf O Hf O O Hf O O O O O O O O Hf O Hf O Hf O O O O O O Hf O O O Hf Hf Hf Ti O O O O O Ca Ca O Ca O O Ca Ca Ti O O Ca", "tags": "001110000111110001010111100110010101011101101011111100110110000000000011112222222112121111212222121111112121222222222121111222211122121211112111111111111111111111", "positions_angstrom": [[10.264, 2.8, 5.535], [2.263, 7.018, 7.08], [3.749, 2.611, 11.226], [8.882, 0.657, 11.286], [3.717, 8.503, 10.501], [3.798, 2.827, 8.324], [10.419, 5.594, 7.575], [8.931, 3.667, 6.044], [3.517, 6.931, 6.076], [4.46, 9.195, 14.61], [5.748, 1.998, 9.71], [4.117, 2.119, 9.733], [7.941, 4.351, 11.652], [5.572, 10.112, 10.916], [2.628, 7.058, 8.66], [5.298, 7.05, 7.9], [6.586, 6.3, 8.493], [10.442, 0.321, 10.918], [7.691, 7.498, 8.558], [8.914, 6.927, 10.871], [1.378, 5.684, 6.896], [10.444, 9.123, 14.573], [3.903, 10.049, 10.866], [9.275, 2.669, 10.116], [3.507, 0.61, 9.705], [4.754, 1.205, 6.383], [3.985, 2.627, 6.72], [7.87, 0.584, 9.986], [1.824, 1.926, 13.862], [5.816, 10.239, 8.354], [1.142, 0.468, 6.165], [5.943, 9.635, 14.012], [9.658, 3.0, 8.605], [3.042, 0.01, 12.125], [2.437, 2.69, 6.172], [4.11, 3.253, 13.824], [10.167, 6.987, 8.352], [6.622, 5.229, 11.514], [5.928, 1.654, 12.773], [3.569, 0.11, 14.541], [7.506, 3.908, 5.258], [1.115, 8.347, 10.588], [6.308, 0.489, 9.701], [3.308, 9.922, 7.475], [10.477, 4.134, 12.174], [5.055, 7.336, 6.313], [0.296, 9.592, 9.924], [9.064, 7.514, 9.401], [6.354, 5.745, 9.982], [8.816, 1.928, 12.351], [9.326, 9.088, 9.53], [4.838, 2.822, 12.468], [1.452, 8.335, 6.572], [1.031, 9.946, 8.572], [2.489, 7.466, 10.233], [5.422, 4.219, 11.889], [5.306, 8.948, 6.09], [2.474, 6.293, 11.3], [6.316, 6.44, 12.512], [5.923, 6.235, 5.448], [10.247, 4.506, 8.757], [1.723, 9.815, 7.15], [6.281, 4.722, 6.019], [6.855, 5.044, 7.508], [4.933, 3.802, 6.091], [8.547, 2.899, 7.427], [9.44, 5.187, 6.354], [0.447, 2.175, 8.02], [0.943, 2.064, 6.451], [4.836, 10.209, 7.048], [2.31, 0.433, 13.526], [9.229, 3.386, 11.632], [2.391, 4.953, 17.916], [0.673, 9.089, 18.076], [0.678, 6.222, 23.499], [0.673, 8.663, 23.561], [9.428, 2.275, 23.138], [2.424, 6.271, 21.54], [4.174, 6.22, 23.497], [2.425, 1.023, 21.556], [2.424, 7.517, 23.129], [4.284, 3.954, 18.052], [2.329, 5.137, 14.527], [9.424, 8.996, 21.747], [6.027, 7.969, 17.999], [5.927, 2.275, 23.138], [4.225, -0.125, 19.889], [5.91, 1.29, 19.409], [0.059, 7.594, 14.077], [2.402, 6.429, 19.38], [5.922, 6.275, 21.54], [5.98, 0.01, 17.907], [0.677, 4.858, 22.022], [2.425, 3.741, 21.741], [7.676, 8.664, 23.562], [0.675, 3.42, 23.557], [7.706, -0.092, 19.883], [9.425, 7.519, 23.131], [7.668, 2.426, 19.732], [4.132, 7.598, 19.622], [9.359, 7.974, 17.921], [9.232, 2.663, 17.774], [3.998, 2.367, 19.279], [9.457, 6.546, 19.423], [4.175, 10.11, 22.038], [0.714, 7.642, 19.581], [9.428, 6.271, 21.544], [0.501, 3.938, 17.921], [7.676, 10.111, 22.041], [5.927, 3.746, 21.743], [7.676, 0.978, 23.515], [2.426, 2.273, 23.139], [0.675, 10.11, 22.039], [9.429, 3.741, 21.739], [7.678, 4.858, 22.02], [0.678, 0.976, 23.515], [4.173, 8.662, 23.559], [9.442, 1.285, 19.383], [4.176, 0.976, 23.514], [5.957, 5.181, 17.896], [4.19, 5.098, 19.853], [4.517, 9.106, 16.206], [0.626, -0.104, 19.874], [5.926, 9.0, 21.751], [7.679, 3.42, 23.553], [5.926, 1.027, 21.556], [5.924, 7.518, 23.129], [3.643, 3.058, 16.38], [7.689, 9.083, 18.338], [7.705, 7.665, 19.798], [4.175, 4.857, 22.022], [2.424, 8.996, 21.748], [7.667, 5.134, 19.894], [9.426, 1.022, 21.558], [2.434, 7.776, 17.743], [7.673, 6.223, 23.493], [0.889, 3.221, 16.128], [2.418, 1.095, 19.494], [0.626, 5.118, 19.839], [6.018, 2.68, 17.806], [4.174, 3.418, 23.555], [7.646, 3.883, 18.32], [4.179, 9.04, 18.151], [5.921, 6.543, 19.442], [2.44, 3.402, 14.924], [7.352, 1.465, 15.132], [9.094, 9.998, 14.704], [2.455, -0.129, 17.957], [9.422, 0.008, 17.854], [3.755, 7.896, 14.01], [2.008, 7.207, 15.422], [0.26, 6.311, 12.199], [0.681, 9.092, 16.068], [9.612, 1.418, 15.793], [1.046, 9.962, 13.672], [0.851, 2.359, 19.155], [3.979, 5.839, 12.966], [5.2, 1.382, 15.959], [7.186, 0.506, 13.665], [8.184, 10.063, 12.262], [9.343, 5.177, 17.88], [7.07, 8.261, 11.669]]}, "run_times": ["melt and quench of 2 cells with the learned potential PET-MAD, 64 runs (162 atoms): 3,599 to 6,695 s each on 4 vCPUs (AMD EPYC, Intel Xeon).", "r²SCAN relaxation, 128 runs (162 atoms): 122 to 796 s each on 16 vCPUs (AMD EPYC, Intel Xeon).", "HSE06 single point, 4 runs (162 atoms): 448 to 781 s each on 16 vCPUs (AMD EPYC, Intel Xeon)."]}